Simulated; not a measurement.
{"formula": "BaAg2SiTe2S2", "space_group": "C2", "property": "refractive index and optical absorption", "method": {"name": "r²SCAN+rVV10 by independent particles, moved to HSE06's gap, without excitons, local fields, phonons or spin–orbit coupling", "program": "dft", "known_error": "In our tests on 54 crystals with direct gaps over 1.2 eV, it missed the refractive index measured below the gap by 3% on average, while Abbe numbers were about a quarter too high, and absorption near the edge was often only half the measured."}, "notes": ["If p, d or f levels of Te form a band edge, spin–orbit coupling mixes them, which can brighten a weak or forbidden transition, though not one that parity forbids, and can shrink the spread between polarisations.", "The onsets share the error of HSE06's gap. In our tests on 80 compounds of Cu or Ag, HSE06 missed the measured gap by 0.35 eV on average, and was usually too narrow.", "Coordinates of k are in the reciprocal axes of the conventional cell.", "The remaining notes are on the crystal's structure and ground state.", "r²SCAN+rVV10 puts Cu's and Ag's filled d levels too high, so such a compound's gap is typically 0.6 to 1.1 eV too narrow, and can close."], "caution": "Some of these results are doubtful; see the notes after them.", "structure": {"cell": {"a": 9.589, "b": 8.264, "c": 7.206, "beta": 131.65}, "sites": [["Ag", "2a", 0, 0, 0], ["Ag", "2a", 0, 0.3542, 0], ["Ba", "2b", 0, 0.6373, 0.5], ["Si", "2b", 0, 0.1102, 0.5], ["Te", "4c", 0.2089, 0.2832, 0.887], ["S", "4c", 0.1774, 0.9712, 0.4855]], "relaxed_in": "r²SCAN+rVV10", "starting_structure": "a calculated one from the Open Quantum Materials Database"}, "values": {"refractive_index_at_long_wavelengths": 2.66, "electronic_permittivity": 7.07, "refractive_index_at_589_nm": 2.93, "refractive_index_at_589_nm_by_polarisation": {"along b": 2.83, "at 29° from a": 2.9, "at 12° from c": 3.07}, "birefringence_at_long_wavelengths": 0.154, "birefringence_at_589_nm": 0.236, "abbe_number": null, "onset_of_direct_absorption_at_1_per_μm_eV": 2.39, "onset_above_band_gap_eV": 0.87, "onset_of_direct_absorption_at_10_per_μm_eV": 2.96, "direct_absorption_at_589_nm_per_μm": 0.27, "efficiency_of_an_ideal_solar_cell_0.5_μm_thick_by_direct_absorption_percent": 11.2}, "ground_state": {"method": "r²SCAN+rVV10", "program": "dft", "energy_above_hull_meV_per_atom": 72, "magnetic_order": "none"}, "notes_on_the_results": {"notes": ["Every transition is moved up by 0.52 eV, which makes the least direct gap 1.52 eV, as in HSE06. That is also its band gap.", "The transition across r²SCAN+rVV10's least direct gap, at the zone-boundary point k = (0, 1, 0), is weak: its Kane energy 2|p|²/m is 0.02 eV, as a mean over polarisations. The first transition at that point whose mean Kane energy is 1 eV or more lies 1.99 eV higher.", "Direct absorption that is under 1 per μm, but can still matter in a thick piece, begins at the least direct gap of 1.52 eV.", "Some polarisation reaches 1 per μm at 2.27 eV, and at 2.73 eV all of them do, a spread of 0.46 eV. The first polarisation lies nearly perpendicular to the ab plane and the last at 24° from a, 75° apart.", "Up to 9 eV, the mean ε₂, smoothed by 0.1 eV, has a peak of 10 at 4.4 eV.", "Light of 589 nm lies above the direct gap, so the index there is the real part of a complex one, which we haven't tested and which can change fast with the wavelength. The mean index rises by 0.2872 from 656 to 486 nm, for an Abbe number of 6.7, which doesn't count, since the crystal absorbs at or near those wavelengths.", "Sunlight (AM1.5G) offers 28.2 mA/cm² above the band gap of 1.52 eV, of which a film 500 nm thick on a mirror, with no reflection at its front, absorbs 10.1. With only the radiative loss of a perfect absorber with that gap, a film's efficiency would be 11.2%."]}, "run_times": {"this_property": ["HSE06 single point with band energies (8 atoms, 75 k-points, bands at 5 k-points): 22 s on 16 vCPUs (AMD EPYC).", "r²SCAN+rVV10 single point with independent-particle optics (8 atoms, 72 k-points, 36-point k-mesh for the optics, 92 bands, k·p interpolation between the k-points): 56 s on 4 vCPUs (AMD EPYC).", "r²SCAN+rVV10 single point with independent-particle optics (8 atoms, 72 k-points, 1 k-point for the optics, 18 empty bands): 48 s on 4 vCPUs (AMD EPYC).", "Together these used 13 vCPU-minutes."]}}